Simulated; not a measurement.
{"formula": "MoCr4Pt", "space_group": "F-43m", "property": "optical response and colour of a metal", "method": {"name": "r²SCAN", "program": "dft", "known_error": "In our tests on 21 metals, its reflectance near 633 nm missed the measured one by 4 percentage points in the median, but by 19 to 28 in copper, TiN and AuAl₂, and in an earlier test by 38 in VN."}, "notes": ["The spectrum is that of independent particles, without local fields or spin–orbit coupling. The free electrons' damping isn't calculated, but taken as 0.1 eV. The transitions between bands are smeared by 0.1 eV, and their lifetimes, which would smooth peaks and dips, are left out.", "A reflectance is a flat surface's at normal incidence, and the colour is that of its mirror reflection in daylight. They and ε are means over polarisations. The film is free-standing and has that mean ε, and the sunlight is AM1.5G. The sphere is far smaller than the wavelength, and a value for a range is a mean over photon energy.", "These are the figures of the magnetic order that is given, and can change much with that order. The plasma energy and colour can be far off if the moments are false. Its magnetic order, with its orbitals, has less symmetry than the structure, and so adds to any difference between polarisations. Domains, or warmth, would average that part out.", "The lowest plasmon is taken as the first energy at which ε₁ rises through zero with an ε₂ under 2, or under 5 if that zero is sharp. The strongest peak of energy loss can lie far higher. Over 8 eV ε₁ often grazes zero, so the plasmon can be many eV wide, and another zero could have counted. Its energy hasn't been tested against measurement."], "caution": "The crystal's structure or ground state is in some doubt; see the notes after the results.", "values": {"unscreened_plasma_energy_of_free_electrons_eV": 3.6, "polarisation_of_plasmon_and_onset": "in the direction in which the crystal conducts best", "lowest_plasmon_eV": 12.43, "interband_onset_eV": null, "reflectance_percent": {"450 nm": 63, "550 nm": 63, "633 nm": 63, "650 nm": 63}, "permittivity_at_633_nm": {"ε1": 3.3, "ε2": 40}, "interband_ε2": {"0.5 eV": 96, "0.75 eV": 68, "1 eV": 58, "1.25 eV": 50, "1.5 eV": 45, "2 eV": 40, "3 eV": 25, "5 eV": 13}, "colour_CIELAB": {"L*": 84, "a*": 0, "b*": 0, "C*": 0}, "sunlight_absorbed_by_an_opaque_piece_percent": 35, "daylight_through_a_10_nm_film_percent": 10, "width_of_hyperbolic_range_eV": null, "absorption_of_a_small_sphere_in_water_um2_per_um3": {"400 to 700 nm": 8.1, "700 to 1350 nm": 2.8}, "mean_interband_ε2_from_800_to_2500_nm": 61}, "structure": {"cell": {"a": 6.737}, "sites": [["Mo", "4a", 0, 0, 0], ["Cr", "16e", 0.6265, 0.6265, 0.6265], ["Pt", "4c", 0.25, 0.25, 0.25]], "relaxed_in": "r²SCAN", "starting_structure": "a calculated one from the Alexandria database"}, "ground_state": {"method": "r²SCAN", "program": "dft", "energy_above_hull_meV_per_atom": 313, "magnetic_order": "antiferromagnetic"}, "notes_on_the_results": {"notes": ["The free electrons' plasma energy is 3.60 eV (3.8 at 45° from c, 3.8 at 45° from b and 3.3 along a). The plasmon is given for light polarised in the direction in which the crystal conducts best. That polarisation's ε₁ first rises through zero at 0.83 eV, but with an ε₂ of 62 that is too damped to count as a plasmon. The lowest zero that is sharp, or has little loss, is the plasmon at 12.43 eV.", "For light polarised in the direction in which the crystal conducts best, the ε₂ of the transitions between bands is already over 1 at 0.3 eV, the lowest energy that is looked at, so no onset is given. A clear window, in which it stays under 1 just above the plasmon, is looked for only where the plasmon lies under 5 eV.", "At 633 nm, depending on the polarisation, the reflectance runs from 62 to 64%, a contrast of 2 points.", "The absorption of a small sphere of it in water has no strong, clear peak between 0.5 and 5 eV, but rises to 36 μm² per μm³ by 5 eV. The sphere's plasmon needs ε₁ near −3.5 and a small ε₂.", "From 0.40 eV to 0.83 eV, ε₁ is negative for one polarisation and positive for another, and that is the widest of several such stretches. But to count as hyperbolic it has to be larger in size than ε₂ in both, and no such range is 0.05 eV wide. Within that stretch it comes nearest at 0.68 eV, where ε is −14 + 81i at 45° from c and 18 + 82i along a.", "The order of its spins splits polarisations that the structure makes alike, so its contrast between polarisations and any hyperbolic range may owe something to that order, and aren't given as values.", "The remaining notes are on the crystal's structure and ground state.", "DFT often gives a metal weak moments that the real one lacks, so this one's may not be real.", "In its magnetic order, a distortion strains the crystal by up to 0.8%, which is averaged out in the structure that is given."]}, "run_times": {"this_property": ["r²SCAN single point with independent-particle optics (6 atoms, 1,152 k-points, 576-point k-mesh for the optics, 100 bands, k·p interpolation between the k-points, spin-polarised): 3.2 min on 4 vCPUs (AMD EPYC)."]}}